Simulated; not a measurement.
{"formula": "Tl2ZrF6", "space_group": "P4_2/mnm", "property": "relaxed structure and formation energy", "method": {"name": "r²SCAN", "program": "our DFT code", "known_error": "On oxides and halides in our tests, it missed measured formation enthalpies by 0.07 eV per atom and volumes by 1% on average. Its competing phases and elements may have used any of our builds. Put on one zero, their energies agreed within 0.13 meV per atom in nine of ten, but about one magnetic run in fifty ended in another state."}, "notes": ["A learned potential took the relaxation's first steps, and DFT finished it. No distortion of lower symmetry was looked for, except any that an order of spins or orbitals brings, so the crystal may be unstable against one.", "The values with spin–orbit coupling rest on a further run, with no atom moved. All the others leave it out. In our tests on six compounds, our DFT code and VASP differed by 0.01 eV per atom on average in the coupling's effect on the formation energy.", "The hull is built from a list of measured and predicted phases of these elements, in the same method. Most of those were relaxed by a learned potential and then loosely by DFT, which in a few left the potential's cell as it was.", "In our tests the cohesive energies of 22 transition metals missed by 0.4 eV per atom on average, and a compound carries its elements' errors in proportion.", "Without spin–orbit coupling, which lowers free atoms of Tl, Pb, Bi and Po, the cohesive energy is too high.", "A label such as F1 counts that element's sites, in the structure's order.", "The formation energy is relative to hcp Tl, ω-Zr (lower in r²SCAN than its usual form) and F₂ molecules.", "The gap of a halide in r²SCAN is typically 25 to 35% too narrow, by our tests.", "With spin–orbit coupling a gap in r²SCAN is usually too narrow, so it needn't be nearer the real one than the gap without."], "values": {"formation_energy_eV_per_atom": -3.117, "energy_above_hull_meV_per_atom": 44, "cohesive_energy_eV_per_atom": 4.8, "band_gap_eV": 5.16, "gap_is_direct": false, "least_direct_gap_eV": 5.4, "density_g_per_cm3": 5.29, "volume_Å3_per_atom": 21.43, "magnetic_order": "none", "formation_energy_with_spin_orbit_eV_per_atom": -3.072, "band_gap_with_spin_orbit_eV": 4.9, "least_direct_gap_with_spin_orbit_eV": 5.14, "dimensions_of_bonding": 3, "is_polar": false, "nearest_neighbours_Å": {"Zr–F": 2.02, "Tl–F": 2.67}, "neighbours": {"Tl": "6 F (2 at 2.67, 2 at 2.78 and 2 at 2.92 Å)", "Zr": "6 F (4 at 2.02 and 2 at 2.03 Å) [ZrF₆ octahedron, angles 87 to 93°]", "F1": "1 Zr at 2.03 Å and 2 Tl at 2.78 Å", "F2": "1 Zr at 2.02 Å and 2 Tl at 2.67 and 2.92 Å"}, "shortest_distances_of_other_pairs_Å": {"Tl–Tl": 3.9}, "lowest_mixture_of_other_formulas": [{"formula": "Tl3ZrF7", "space_group": "R3m", "share_of_atoms": 0.611, "formation_energy_eV_per_atom": -2.923, "structure_is_from": "Alexandria"}, {"formula": "TlZrF5", "space_group": "P2_1/c", "share_of_atoms": 0.389, "formation_energy_eV_per_atom": -3.494, "structure_is_from": "the Materials Project"}], "energy_above_that_mixture_meV_per_atom": 29}, "structure": {"cell": {"a": 5.678, "c": 11.965}, "sites": [["Tl", "4e", 0, 0, 0.3371], ["Zr", "2a", 0, 0, 0], ["F", "4f", 0.2523, 0.2523, 0], ["F", "8j", 0.3275, 0.3275, 0.3774]], "relaxed_in": "r²SCAN", "before_relaxation": {"source": "a calculated one from the Open Quantum Materials Database", "space_group": "P4_2/mnm", "cell": {"a": 5.512, "c": 11.741}, "sites": [["Tl", "4e", 0, 0, 0.3322], ["Zr", "2a", 0, 0, 0], ["F", "4f", 0.2612, 0.2612, 0], ["F", "8j", 0.3234, 0.3234, 0.3731]]}}, "notes_on_the_results": {"notes": ["Through its 6 F, Tl shares edges with 1 Tl and 1 Zr, and corners with 4 Tl (Tl–F–Tl 108°) and 4 Zr. Through its 6 F, Zr shares edges with 2 Tl, and corners with 8 Tl.", "The crystal lies 44 meV per atom above another structure of this formula, one built by analogy with a form of K₂ZrF₆, in space group C2/c. That structure has a formation energy of −3.160 eV per atom and 15.9 Å³ per atom, and is listed with 18 atoms in its primitive cell. On its own mesh of k-points, that structure's gap is 4.2 eV in r²SCAN.", "No moments survive from a start with parallel spins.", "The band gap is indirect, from Γ to a point near k = (0.4, 0, 0). The least direct gap lies at a point near k = (0.29, 0, 0). Here k is in the reciprocal axes of the conventional cell."]}, "run_times": {"relaxation_and_ground_state": ["The learned potential PET-MAD, first guess at the structure, which DFT may not use (18 atoms): 10 s on 4 vCPUs (AMD EPYC).", "Our DFT code, r²SCAN single point, 2 runs (18 atoms): 9 s (16 k-points) and 19 s (32 k-points, spin-polarised) on 4 vCPUs (Intel Xeon).", "Our DFT code, r²SCAN relaxation (18 atoms, 32 k-points, 6 steps): 31 s on 4 vCPUs (Intel Xeon).", "Our DFT code, r²SCAN relaxation (18 atoms, 100 k-points, 2 steps): 4 s on 16 vCPUs (AMD EPYC).", "Our DFT code, r²SCAN single point with band energies, 2 runs (18 atoms, 32 k-points): 20 s (bands at 25 k-points) and 27 s (bands at 26 k-points) on 4 vCPUs (Intel Xeon).", "Our DFT code, r²SCAN+SOC single point with band energies, 2 runs (18 atoms, 16 k-points): 9 s (bands at 11 k-points) and 14 s (with a search for the band edges over many further k-points) on 16 vCPUs (Intel Xeon).", "Together these used 15 vCPU-minutes."]}}